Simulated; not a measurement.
{"formula": "K3HF2", "space_group": "Immm", "property": "Bader charges", "method": {"name": "r²SCAN, with Bader's analysis of the density", "program": "our DFT code", "known_error": "In our tests on over 100 crystals, our DFT code's and VASP's mean charges of an element differed by 0.01 e in the median, and by about 0.3 e at most, in perchlorates, where our DFT code's match a calculation with all the electrons."}, "notes": ["A Bader charge is not an oxidation state: in a salt it's usually smaller, and in an alloy it also counts how the atoms share the space.", "Our own script averages the atoms' charges, and gives any maximum of the density on a bond between two like atoms of a non-metal or metalloid to those atoms.", "The remaining notes are on the crystal's structure and ground state.", "The gap in r²SCAN is typically 20 to 30% too narrow, by our tests."], "values": {"mean_charges_e": {"K": 0.84, "H": -0.76, "F": -0.88}, "mean_basin_volumes_Å3": {"K": 20.9, "H": 18.6, "F": 18.6}}, "structure": {"cell": {"a": 3.824, "b": 5.396, "c": 11.481}, "sites": [["K", "2a", 0, 0, 0], ["K", "4i", 0, 0, 0.326], ["H", "2d", 0.5, 0, 0.5], ["F", "4j", 0.5, 0, 0.1663]], "relaxed_in": "r²SCAN", "starting_structure": "a calculated one from the Alexandria database"}, "ground_state": {"method": "r²SCAN", "program": "our DFT code", "energy_above_hull_meV_per_atom": 4, "magnetic_order": "none"}, "run_times": {"this_property": ["Our DFT code, r²SCAN single point with Bader charges (6 atoms, 320 k-points): 10 s on 4 vCPUs (Intel Xeon)."]}}